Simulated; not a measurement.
{"formula": "Ba2BiGa11O20", "space_group": "Cm", "property": "band gap under pressure", "method": {"name": "r²SCAN, from cells of slightly less and more volume with the shape and atoms relaxed, at 0 K", "program": "dft", "known_error": "In our tests of r²SCAN on nine mostly stiff crystals without moments, the gap's dE/d ln V was on average 1.0 eV from the measured one and its dE/dP 7 meV per GPa, though a soft crystal's error per GPa can be many times that."}, "notes": ["The slopes leave out spin–orbit coupling, which can change them.", "The remaining notes are on the crystal's structure and ground state.", "With spin–orbit coupling a gap in r²SCAN is usually too narrow, so it needn't be nearer the real one than the gap without."], "caution": "The crystal's structure or ground state is in some doubt; see the notes after the results.", "values": {"gap_slope_with_pressure_meV_per_GPa": 59.5, "gap_slope_with_log_volume_eV": -5.79, "least_direct_gap_slope_with_log_volume_eV": -6.03, "hydrostatic_bulk_modulus_GPa": 97.4}, "structure": {"cell": {"a": 15.676, "b": 11.733, "c": 5.117, "beta": 107.85}, "sites": [["Ba", "2a", -0.0015, 0, 0.0011], ["Ba", "2a", 0.2834, 0, 0.2497], ["Bi", "2a", 0.5721, 0, 0.6079], ["Ga", "2a", 0.7787, 0, 0.2637], ["Ga", "4b", 0.1376, 0.1376, 0.5957], ["Ga", "4b", 0.1493, 0.287, 0.0948], ["Ga", "4b", 0.2831, 0.3648, 0.7538], ["Ga", "4b", 0.4202, 0.2889, 0.4097], ["Ga", "4b", 0.4309, 0.1378, 0.9078], ["O", "2a", 0.1896, 0, 0.7205], ["O", "2a", 0.3872, 0, 0.7642], ["O", "2a", 0.7068, 0, 0.8669], ["O", "2a", 0.8423, 0, 0.6499], ["O", "4b", 0.0211, 0.133, 0.5879], ["O", "4b", 0.0479, 0.3679, 0.8837], ["O", "4b", 0.138, 0.1471, 0.2362], ["O", "4b", 0.2039, 0.2492, 0.8313], ["O", "4b", 0.2044, 0.3822, 0.3748], ["O", "4b", 0.3492, 0.3821, 0.1419], ["O", "4b", 0.3672, 0.2525, 0.6812], ["O", "4b", 0.4325, 0.1481, 0.2639]], "relaxed_in": "r²SCAN", "starting_structure": "a calculated one from the Materials Project"}, "ground_state": {"method": "r²SCAN", "program": "dft", "energy_above_hull_meV_per_atom": 7, "band_gap_eV": 3.88, "band_gap_with_spin_orbit_eV": 3.62, "magnetic_order": "none"}, "notes_on_the_results": {"notes": ["With 2% less and more volume (steps of 0.02 in ln V), and the shape and atoms relaxed, the pressure changes by +2.03 and −1.86 GPa, which is a bulk modulus of 97.4 GPa. Each 1% of volume changes a by 0.45%, b by 0.29% and c by 0.32%, and the angles too.", "The r²SCAN gap changes by +114 meV when squeezed and by −117 meV when stretched, so dE/d ln V is −5.79 eV and dE/dP is 59.5 meV per GPa.", "The least direct gap changes by +123 meV when squeezed and by −118 meV when stretched, so its dE/d ln V is −6.03 eV and its dE/dP is 61.9 meV per GPa.", "The remaining notes are on the crystal's structure and ground state.", "The ground state's band edges weren't searched for again with spin–orbit coupling, so its gap with that may be too wide.", "Without spin–orbit coupling, a wide gap in r²SCAN of an oxide of Bi is typically within about 10% of the measured edge of absorption."]}, "run_times": {"this_property": ["r²SCAN relaxation in a fixed cell, 7 runs (34 atoms, 96 k-points): from 80 s (3 steps) to 4.3 min (6 steps) on 16 vCPUs (Intel Xeon), summing to 17 min.", "r²SCAN single point with band energies, 3 runs (34 atoms, 24 k-points, bands at 50 k-points): 49 to 56 s each on 16 vCPUs (Intel Xeon), summing to 2.7 min.", "Together these used 5.2 vCPU-hours."]}}